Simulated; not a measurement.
{"material": "amorphous Ge₂₅As₂₂Se₅₃", "family": "selector and phase-change alloys", "design": {"base": "Se", "second": "As", "second_percent": 22, "third": "Ge", "third_percent": 25, "fourth": null, "fourth_percent": 0}, "nominal_atomic_percent": {"As": 22.0, "Ge": 25.0, "Se": 53.0}, "method": "A learned potential (a NEP) cooled 6 melts of about 100 atoms (starting temperature 1200 K) at 0.7 K/ps, under 0.3 GPa, and another, PET-MAD, annealed them. r²SCAN+rVV10 then relaxed each glass's atoms and volume at 0 K. The melts were cooled under a load, which was chosen to bring six trial glasses near their measured densities. So fast a quench leaves more disorder than a real glass has, and the composition may really crystallise or unmix. VASP then calculated the cells in r²SCAN+rVV10 at one k-point, without spin. A cell counts as relaxed if no force is over 0.15 eV/Å. A learned potential proposes how the ions follow a strain or a field, and directions in which it slides are pinned. That can leave one cell's modulus a fifth too high. The moduli are Voigt's averages, an upper bound. Neighbours are counted within 0.4 Å of the sum of their covalent radii but not across four-membered rings, and their means are over the atoms. The mean bond length averages each kind of bond's median. The formation energy is from the elements' crystals and molecules, whose runs had their own cutoff and k-meshes, with no correction. The electrons' responses are plain r²SCAN's. The spectrum is of independent electrons on a finer mesh, with the empty bands raised by HSE06's shift. Tauc's line is fitted where α is 100,000 to 400,000 per cm. The index is at 1550 nm, from that spectrum alone. The index leaves out the defects' absorption, below the Tauc gap or under 0.25 eV in r²SCAN. A nearly gapless cell's index can be a fifth from the others'.", "check_against_measurements": {"summary": "Against measurements on chalcogenide films and glasses, this method's mean error, and its root-mean-square error in a change, were: density 3% low and 4% (32 cases, and 1 with no value); Young's modulus 14% low and 20% (32 cases); index 7% high and 11% (18 cases); dielectric constant κ 4% high and 24% (8 cases, and 2 with no value); Tauc gap 22% low and 29% (27 cases). Over amorphous materials of all sorts, they were 1% high and 2% for 50 bond lengths, and 1% high and 13% for 53 coordination numbers. Between like materials the Tauc gap did no better than predicting no change. There were too few cases to judge dielectric constant κ. No formation energy or thermal conductivity was compared.", "properties": {"density": {"bar": "met", "least_change_taken_as_resolved": "10%"}, "Young's modulus": {"bar": "missed, with an error in a change of 20%, against a bar of 13% and 44% for predicting no change", "least_change_taken_as_resolved": "22%"}, "refractive index": {"bar": "missed, with an error in a change of 11%, against a bar of 3.5% and 22% for predicting no change", "least_change_taken_as_resolved": "13%"}, "mean bond length": {"bar": "missed, with an error in a change of 2.7% among films, against a bar of 2% and 22% for predicting no change", "least_change_taken_as_resolved": "4%"}, "mean coordination number": {"bar": "missed, with an error in a change of 13% (15% among films), against a bar of 10% and 69% for predicting no change", "least_change_taken_as_resolved": "17%"}}, "failed": {"Tauc gap, between like materials": "an error in a change of 29%, against a bar of 9% and 24% for predicting no change"}}, "remarks": ["Tauc's line is fitted to the cells' mean r²SCAN spectrum of independent electrons, raised by that much, where α is 100,000 to 400,000 cm⁻¹."], "density_g_per_cm3": {"mean": 4.403, "standard_error": 0.022, "cells": 6}, "youngs_modulus_gpa": {"mean": 18.938, "standard_error": 0.619, "cells": 5}, "refractive_index": {"mean": 2.824, "standard_error": 0.031, "cells": 4}, "static_dielectric_constant": {"mean": 10.829, "standard_error": 0.672, "cells": 4}, "tauc_gap_ev": {"mean": 1.403, "standard_error": 0.03, "cells": 4}, "mean_coordination": {"mean": 2.723, "standard_error": 0.006, "cells": 6}, "mean_bond_length_angstrom": {"mean": 2.415, "standard_error": 0.001, "cells": 6}, "formation_energy_ev_per_atom": {"mean": -0.119, "standard_error": 0.003, "cells": 6}, "reuss_lower_bound_on_youngs_modulus_gpa": 16.046, "neighbours": {"As": {"As": {"number": 1.182, "median_distance_angstrom": 2.496}, "Ge": {"number": 0.508, "median_distance_angstrom": 2.478}, "Se": {"number": 1.341, "median_distance_angstrom": 2.42}}, "Ge": {"As": {"number": 0.447, "median_distance_angstrom": 2.478}, "Ge": {"number": 0.173, "median_distance_angstrom": 2.477}, "Se": {"number": 3.213, "median_distance_angstrom": 2.389}}, "Se": {"As": {"number": 0.557, "median_distance_angstrom": 2.42}, "Ge": {"number": 1.516, "median_distance_angstrom": 2.389}}}, "spectrum": {"note": "Near and below the gap it includes the defect states that so fast a quench leaves.", "photon_energy_ev": [0.4, 0.9, 1.4, 1.9, 2.4, 2.9, 3.4, 3.9, 4.4], "epsilon_2": [0.0, 0.0, 0.648, 1.93, 3.84, 5.794, 7.233, 8.079, 8.964]}, "notes_on_the_results": {"remarks": ["Cell 3 gave no elastic constants. The learned potential, which proposes the ions' moves, kept sliding into other minima.", "HSE06's highest filled and lowest empty levels at Γ, which may be a defect's, lie 1.19, 1.12, 1.49, 1.15 eV apart in the cells. It puts the six levels on each side of the gap 0.47 eV further apart, on average, than r²SCAN does.", "The cells' own indices are 2.869, 2.769, 2.883, 2.771, and those cells' mean density is 4.405 g/cm³."]}, "run_times": ["melt and quench on a learned NEP in LAMMPS, and an anneal on PET-MAD-S 1.6, 6 runs (100 atoms): 1,054 to 1,286 s each on 4 vCPUs (AMD EPYC).", "r²SCAN+rVV10 relaxation in VASP, 6 runs (100 atoms): 457 to 1,302 s each on 16 vCPUs (AMD EPYC, Intel Xeon).", "r²SCAN response to a field in VASP, 4 runs (100 atoms): 1,257 to 2,899 s each on 16 vCPUs (AMD EPYC, Intel Xeon).", "r²SCAN+rVV10 force constants in VASP, 4 runs (100 atoms): 488 to 794 s each on 16 vCPUs (AMD EPYC).", "r²SCAN+rVV10 elastic constants in VASP, 5 runs (100 atoms): 843 to 1,632 s each on 16 vCPUs (AMD EPYC).", "HSE06 levels in VASP, 4 runs (100 atoms): 219 to 263 s each on 16 vCPUs (AMD EPYC, Intel Xeon).", "r²SCAN optical spectrum in VASP, 4 runs (100 atoms): 509 to 682 s each on 16 vCPUs (AMD EPYC).", "r²SCAN+rVV10 elastic constants in VASP, with no result: 329 s on 16 vCPUs (Intel Xeon)."]}